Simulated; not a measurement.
{"formula": "Co2NiPtAl4", "space_group": "R-3m", "property": "orbital make-up of the electronic states", "method": {"name": "r²SCAN, with Löwdin's projections of the states", "program": "our DFT code", "known_error": "In our tests on 61 crystals, our DFT code and VASP agreed within 0.05 eV on a centre and 1 point on a share nine times in ten, but another choice of orbitals often changes a share by 10 to 60% of itself, and typically moves a centre by 0.1 eV, or by 0.3 for an early metal's d and 0.7 for a metal's p."}, "notes": ["Our DFT code projects the states on free atoms' orbitals, made orthogonal by Löwdin's method, and our own script averages over energy, so counts and shares are approximate.", "A shell's centre is the mean energy of the middle 80% of its filled states, over all its element's atoms, and its marks are the means around their 10% and 90% points. Its count includes its share of the bonds, so a formally empty shell has one too.", "Energies are from the Fermi level, and states are counted down to −12 eV, or −17 for Al 3p. A shell may have gaps between its marks, so its centre is a mean and needn't be a level. Weight in a distant band can pull a mark far out, and the centre too.", "Densities of states are of both spins, and are converged to about 5%, except beside narrow peaks and in dips. Those at the Fermi level are averaged over about 0.1 eV, so beside a steep edge they take in its tail.", "The rest of the states lies in shells that aren't named, such as most elements' outer s, or in no orbital, as between the atoms. Most metals' empty p shells aren't projected on, so their neighbours' counts and shares take in part of that weight.", "These states are calculated without spin–orbit coupling, which would split Pt 5d.", "The remaining notes are on the crystal's structure and ground state.", "r²SCAN puts the magnetic metals Cr, Fe and Co too low in energy beside many of their compounds, so one that has been made can seem unstable, most of all where that element is among its competing phases.", "r²SCAN can give a metal moments that are too large, or that the real one lacks, and can choose the wrong order."], "values": {"filled_shells": {"Co 3d": {"electrons_per_atom": 8.0, "centre_eV": -2.26, "lower_mark_eV": -4.3, "upper_mark_eV": -1.1}, "Ni 3d": {"electrons_per_atom": 8.9, "centre_eV": -2.66, "lower_mark_eV": -4.2, "upper_mark_eV": -1.5}, "Pt 5d": {"electrons_per_atom": 9.0, "centre_eV": -4.97, "lower_mark_eV": -6.9, "upper_mark_eV": -2.5}, "Al 3p": {"electrons_per_atom": 2.4, "centre_eV": -4.67, "lower_mark_eV": -8.7, "upper_mark_eV": -1.3}}, "states_at_the_fermi_level_per_eV_per_atom": 0.21, "mean_states_per_eV_per_atom_in_ranges_from_the_fermi_level": {"−1.5 to 0 eV": 0.54, "−0.3 to 0 eV": 0.24, "0 to 0.3 eV": 0.19, "0 to 1.5 eV": 0.35}, "shares_at_the_fermi_level_percent": {"Al 3p": 35, "Co 3d": 31, "Pt 5d": 8, "Ni 3d": 8, "the rest": 19}, "states_at_the_fermi_level_per_eV_per_atom_of_its_element": {"Co 3d": 0.25, "Ni 3d": 0.13, "Pt 5d": 0.13, "Al 3p": 0.15}}, "structure": {"cell": {"a": 4.124, "c": 20.251}, "sites": [["Co", "6c", 0, 0, 0.2508], ["Ni", "3a", 0, 0, 0], ["Pt", "3b", 0, 0, 0.5], ["Al", "6c", 0, 0, 0.1212], ["Al", "6c", 0, 0, 0.3721]], "relaxed_in": "r²SCAN", "starting_structure": "a calculated one from the Alexandria database"}, "ground_state": {"method": "r²SCAN", "program": "our DFT code", "energy_above_hull_meV_per_atom": 7, "magnetic_order": "ferromagnetic"}, "notes_on_the_results": {"notes": ["Within 1.5 eV of the Fermi level the density of states, per eV and atom and averaged over about 0.1 eV, is highest (1.44) at the lower end of that range. Within 1.5 eV of the Fermi level it is lowest (0.15) at +0.45 eV."]}, "run_times": {"this_property": ["Our DFT code, r²SCAN single point with density of states (8 atoms, 10×10×10 k-mesh, 19×19×19 k-mesh for the density of states, spin-polarised): 51 s on 16 vCPUs (AMD EPYC)."]}}